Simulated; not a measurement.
{"formula": "ScZr2Ru3", "space_group": "P4/mmm", "property": "surface energy and work function", "of": {"face": "(1 0 0)", "terminations": ["ScZr2, with 3 Ru at 1.62 Å beneath it as cut", "3 Ru, with ScZr2 at 1.62 Å beneath it as cut"]}, "method": {"name": "r²SCAN on a slab", "program": "dft", "known_error": "In our r²SCAN tests, work functions were 0.2 eV too low on average and up to 0.7 (37 faces of 16 crystals), and five elements' mean surface energies within 21% of measurement; compounds' are untested."}, "notes": ["The surface stress is rough: in our test on one face of a metal, it went from 0.8 to 1.9 N/m with the mesh and the thickness.", "The slab's two sides differ, so its energy and stress are their means, and any pair of numbers is in the order of the terminations.", "The slab is bare and stoichiometric. A learned potential (PET-OMat) chose its cut and starting positions, from which r²SCAN relaxed it, with its middle held. A reconstruction may have been missed, and no other thickness was tried."], "structure": {"cell": {"a": 3.242, "c": 9.71}, "sites": [["Sc", "1a", 0, 0, 0], ["Zr", "2g", 0, 0, 0.3295], ["Ru", "1d", 0.5, 0.5, 0.5], ["Ru", "2h", 0.5, 0.5, 0.169]], "relaxed_in": "r²SCAN", "starting_structure": "a calculated one from the Open Quantum Materials Database", "slab": {"atoms": 30, "thickness_A": 16.2, "surface_cell": {"a": 3.24, "b": 9.71, "gamma": 90.0}}}, "values": {"mean_surface_energy_J_per_m2": 2.84, "work_function_eV": [3.79, 4.13], "mean_tensile_surface_stress_averaged_over_directions_N_per_m": 1.2, "outer_atoms_move_out_from_slab_middle_A": [{"Sc": -0.05, "Zr": -0.07}, {"Ru": -0.29}]}, "ground_state": {"method": "r²SCAN", "program": "dft", "energy_above_hull_meV_per_atom": 8, "magnetic_order": "none"}, "notes_on_the_results": {"notes": ["The cut breaks 25.4 Zr–Ru (2.77 to 2.83 Å), 12.7 Sc–Ru (2.82 Å), 9.5 Ru–Ru (3.24 Å), 6.4 Zr–Zr (3.24 Å) and 3.2 Sc–Sc (3.24 Å) bonds per nm², for the two new faces together.", "Another cut of this face gives 2.5 J/m².", "The remaining notes are on the crystal's structure and ground state.", "The crystal lies 8 meV per atom above another structure of this formula, one from Alexandria in space group P-3m1."]}, "run_times": {"this_property": ["The learned potential PET-OMat, first guess at the structure, which DFT may not use (6 atoms): 9 s on 4 vCPUs (Intel Xeon).", "The learned potential PET-OMat, screening and relaxations of candidate slabs, 3 runs (at most 112 atoms): from 28 s (1 face) to 2.6 min (14 faces) on 16 vCPUs (AMD EPYC), summing to 4.3 min.", "r²SCAN relaxation in a fixed cell, 4 runs (cell with vacuum): from 19 s (12 atoms, 144 k-points, 4 steps) to 52 s (60 atoms, 24 k-points, 5 steps) on 16 vCPUs, summing to 2.6 min.", "r²SCAN single point, 4 runs: from 17 s (12 atoms, 1,080 k-points) to 76 s (60 atoms, 54 k-points, cell with vacuum) on 16 vCPUs (AMD EPYC), summing to 3.1 min.", "r²SCAN single point, 4 runs: from 46 s (6 atoms, 2,023 k-points) to 2.2 min (12 atoms, 289 k-points, cell with vacuum) on 4 vCPUs (Intel Xeon), summing to 5.9 min.", "Together these used 3.1 vCPU-hours.", "These runs were for 4 cuts of its faces together."]}}